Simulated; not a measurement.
{"series": "W(CH3)2* + H* → W(CH3)* + CH4*, on the clean faces of conductors", "what_changes": "the face", "about": "These values are gathered from the members' own records, and the series may have further members that aren't given here. A pair of members is compared in the methods that have both. The methods disagree on it if two put it in opposite orders, each by more than any stated margin, and it's otherwise too close to tell if one is within that margin. Signs are counted likewise. A percentage is null where the mean size is within the margin. Agreement between methods doesn't show that they're right.", "quantities": [{"quantity": "the reaction's energy, in eV", "methods_and_checks": ["Plane-wave PAW DFT. rev-vdW-DF2 made the structures and vibrations, from starts that learned potentials proposed, and r²SCAN+rVV10, optB88-vdW and RPBE are single points on those structures. optB88-vdW is close kin to rev-vdW-DF2, so their agreement shows little, and RPBE has no dispersion, so it binds large fragments too weakly. A star marks what is adsorbed. Each fragment is alone in its cell on a clean face, where a film that grows is crowded and rough. Energies are electronic, with no zero-point energy unless they say so. Against 9 binding energies of H, O and small molecules on Ru, Rh and Ir, derived from measurements, the mean absolute error was 0.33 eV (29% of the mean size) in rev-vdW-DF2, 0.49 (43%) in r²SCAN+rVV10, 0.33 (29%) in optB88-vdW and 0.29 (25%) in RPBE. In rev-vdW-DF2, all of them were too strong. RPBE's error is mostly that of NH₃ and two alkanes, which it binds too weakly or not at all. In rev-vdW-DF2, 7 differences between them of over 0.2 eV (0.61 on average) were 25% off, and 100% had the right sign. So rev-vdW-DF2 missed our pass mark (0.2 eV and 25%, with differences under 50% off and 85% right in sign). Trends between faces are barely tested. No measured case had a halogen, a precursor or a large ligand, or was on Mo or a compound. In all 26 whole reactions that were checked against tabulated enthalpies (of metal halides, carbonyls and RuO₄), all four methods put the way from the gaseous precursor to the film too far uphill, by a mean 1.6 to 1.9 eV a molecule (47% to 57% of the mean size). Their spread doesn't show this error, and how it's shared among the steps is unknown."], "members": [{"member": "W(110)", "rev-vdW-DF2": 1.15, "r²SCAN+rVV10": 1.39, "optB88-vdW": 0.98, "RPBE": 0.55}, {"member": "tetragonal WSi₂(112)", "rev-vdW-DF2": 0.29, "r²SCAN+rVV10": 0.54, "optB88-vdW": 0.22, "RPBE": -0.08}], "agreement": {"margin": 0.05, "all methods but RPBE": {"on_each_member's_sign": {"agree": 2, "disagree": 0}, "on_each_pair's_order": {"agree": 1, "disagree": 0}}, "all methods": {"on_each_member's_sign": {"agree": 1, "disagree": 1}, "on_each_pair's_order": {"agree": 1, "disagree": 0}}, "r²SCAN+rVV10 against rev-vdW-DF2": {"on_each_member's_sign": {"agree": 2, "disagree": 0}, "on_each_pair's_order": {"agree": 1, "disagree": 0}, "mean_difference": 0.245, "mean_absolute_difference_as_percent_of_the_mean_size": 34.0, "mean_absolute_difference_in_changes_between_members_as_percent_of_their_mean_size": 1.2}, "optB88-vdW against rev-vdW-DF2": {"on_each_member's_sign": {"agree": 2, "disagree": 0}, "on_each_pair's_order": {"agree": 1, "disagree": 0}, "mean_difference": -0.12, "mean_absolute_difference_as_percent_of_the_mean_size": 16.7, "mean_absolute_difference_in_changes_between_members_as_percent_of_their_mean_size": 11.6}, "RPBE against rev-vdW-DF2": {"on_each_member's_sign": {"agree": 1, "disagree": 1}, "on_each_pair's_order": {"agree": 1, "disagree": 0}, "mean_difference": -0.485, "mean_absolute_difference_as_percent_of_the_mean_size": 67.4, "mean_absolute_difference_in_changes_between_members_as_percent_of_their_mean_size": 26.7}}}, {"quantity": "the barrier, as the rise from the reactants to the highest of them, the top and the products, in eV", "methods_and_checks": ["Plane-wave PAW DFT. rev-vdW-DF2 made the structures and vibrations, from starts that learned potentials proposed, and r²SCAN+rVV10, optB88-vdW and RPBE are single points on those structures. optB88-vdW is close kin to rev-vdW-DF2, so their agreement shows little, and RPBE has no dispersion, so it binds large fragments too weakly. A star marks what is adsorbed. Each fragment is alone in its cell on a clean face, where a film that grows is crowded and rough. Energies are electronic, with no zero-point energy unless they say so. Against 15 barriers of small molecules on Ru, Rh, Ir and NiAl, derived from measurements (three are those of functionals that match molecular beams, one of them RPBE), the mean absolute error was 0.41 eV (46% of the mean size) in rev-vdW-DF2, 0.50 (55%) in r²SCAN+rVV10, 0.35 (39%) in optB88-vdW and 0.16 (18%) in RPBE. On average rev-vdW-DF2 put the 7 from the gas 0.56 eV (77%) too low, the 5 splittings on the surface 0.29 eV (31%) too low and the 3 recombinations 0.28 eV (22%) too high. In rev-vdW-DF2, 29 differences between them of over 0.2 eV (0.87 on average) were 58% off, and 86% had the right sign. So rev-vdW-DF2 missed our pass mark (0.2 eV and 25%, with differences under 50% off and 85% right in sign). RPBE met it. Trends between faces are barely tested. No measured case had a halogen, a precursor or a large ligand, or was on Mo or a silicide. In all 26 whole reactions that were checked against tabulated enthalpies (of metal halides, carbonyls and RuO₄), all four methods put the way from the gaseous precursor to the film too far uphill, by a mean 1.6 to 1.9 eV a molecule (47% to 57% of the mean size). Their spread doesn't show this error, and how it's shared among the steps is unknown."], "members": [{"member": "W(110)", "r²SCAN+rVV10": 2.2, "optB88-vdW": 1.9, "RPBE": 1.76}, {"member": "tetragonal WSi₂(112)", "rev-vdW-DF2": 1.23, "r²SCAN+rVV10": 1.46, "optB88-vdW": 1.25, "RPBE": 1.19}]}]}